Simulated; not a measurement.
{"property": "capture of carriers at a defect's level", "host": "wurtzite AlN", "formula": "AlN", "space_group": "P6_3mc", "defect": "W on a site of Al", "symbol": "W_Al", "level": "(-1/-2)", "series": ["Capture at the levels of W_Al in wurtzite AlN", "Capture at the (-1/-2) level of W_Al in wurtzite AlN, alone and with a neighbouring defect", "Capture at the (-1/-2) level of defects on a site of Al in wurtzite AlN", "Capture at the (-1/-2) level of W on a cation's site, in several hosts"], "method": "Every value is calculated by DFT, and not measured, in our plane-wave PAW DFT code. Each is under its method's name: the screened hybrid HSE06; DD-r²SCAN, which is r²SCAN with a share of 1/ε∞ = 0.236 of unscreened exact exchange; the middle-range hybrid HISS; or plain r²SCAN, whose gap is too narrow. The cell has 160 sites, on r²SCAN's lattice, with one mean-value k-point and smooth cutoffs centred on 480 eV (HSE06 and HISS) and 510 eV (DD-r²SCAN and r²SCAN). Each charge's start came from a search of many sites, shapes and spins in r²SCAN and HSE06. HSE06 relaxed those starts. To find two states that a downhill path joins, one charge's structure is then given the other charge and relaxed. Each method relaxed both states at those spins, and followed each along the line through the minima, with closed shells kept unpolarised. Lower electronic states were searched for at both minima's structures, and not at the other points. The points take a looser SCF tolerance than the default, which moved a test's energy by under 0.2 meV. Where the carrier leaves its orbital on the defect, the difference of the two curves is extended as a straight line. Levels have Kumagai and Oba's correction (Phys. Rev. B 89, 195205), and count from that method's own band edges. The ions beyond the cell are added, as a second vibration that a point charge displaces, to the relaxation energies, Huang–Rhys factors, light, barriers and cross-sections. Cross-sections follow Alkauskas, Yan and Van de Walle (Phys. Rev. B 90, 075202), on each method's anharmonic curves. All take HSE06's electron–phonon coupling with the bands within 26 meV of the edge, uncorrected for the cell's charge, and a point charge's Sommerfeld factor at HSE06's harmonic mean mass. That analysis is by our own code. There is no spin–orbit coupling, dispersion term, vibrational entropy or narrowing of the gap by vibrations.", "lab_check": {"result": "This kind missed most of the marks that were set before it was compared with measurements. Only its levels passed. The figures are HSE06's, mostly for Si, Ge and GaN, and no gate oxide or silicon nitride was checked.", "levels": "Passed in HSE06 and DD-r²SCAN, and missed in the other two. 55 of 57 were found, and missed by 0.13 eV on average (10% of the gap), and by up to 0.67. DD-r²SCAN's missed by 0.13, HISS's by 0.18 and r²SCAN's by 0.28. Differences within a host missed by 0.14 eV, which is 90% of their mean size, though those over 0.2 eV had the right sign in 93% of pairs. The only three in oxides (Ga₂O₃ and ZnO) were all about 0.4 eV too shallow (34 to 71% of their depth). HSE06's gaps of GaN and AlN are 8% too narrow, and the other hybrids' 5 to 16% too wide. Oxides' gaps may be further off.", "relaxation_energies": "Missed. 20 were too large by 0.17 eV on average (53% of the measured mean), as an offset and not a factor, and the other hybrids' were larger still. In GaN about 0.07 eV of that comes from how the measured ones are defined. Changes within a host were good to 28%, and those over 0.1 eV had the right sign in 96% of pairs. Ten phonon energies were 37% too low, largely as they leave out the ions beyond the cell.", "light": "Missed. All 16 energies were too low, by 0.45 eV on average (17%; DD-r²SCAN's missed by 12% and HISS's by 11%) and by up to 1.3 in ZnO, though changes over 0.2 eV within a host all had the right sign. Ten widths in GaN were within 11% on average, but their order was unreliable.", "cross_sections": "Missed badly. 30 of 44 got a value. The 16 that release under three times their relaxation energy were off by a median factor of 10, and by up to 10⁵. The other 14 were off by a median factor of about 6,000, and by up to 10¹⁰ or more, nearly all too low, as were all 7 at attractive centres.", "barriers": "Missed. The cross-sections' own had a value for only 11, which missed by 0.02 eV on average, or as much as their size. Of the 16 classical barriers on the curves, 8 were under 0.1 eV, and the rest were 0.12 to 2.3 eV. So a high barrier or a small cross-section here doesn't show that the real capture is slow."}, "known_error": "A random sample, of 69 levels of 25 defects, was repeated in HSE06 in a cell about twice as large, at one k-point. In gaps over 2 eV the levels moved by 0.3% of the gap on average, the relaxation energies by 1.5% of their mean and the barriers by 5% of theirs. In narrower gaps those were 1.3%, 7% and 27%, the last mostly in a few cases. Cross-sections typically moved under twofold, but at worst by over 10⁵ (in Ge). By the later, fuller set of those repeats, about one in nine distances between the minima, and one in seven Huang–Rhys factors, moved by 10% or more. Searching 26 crossings in all coordinates changed their barriers by about 20% of their mean, and lowered 5 by over 0.1 eV. In a small cell, VASP's HSE06 repeated 172 sums of the two relaxation energies to 0.3% of their mean in the wider gaps, and to 0.5% in the narrower. In one more it ended in another electronic state, and was 55% higher. A barrier that rests on an extended curve is rough. Searching 47 defects again, with three times the random moves, found a state that was over 0.1 eV lower at 5 of their 154 stable charges (3%), all in oxides.", "definitions": "Q is the mass-weighted distance along the straight line from the higher charge's minimum (x = 0) to the lower's (x = 1). A charge's relaxation energy is its energy at the other's structure above its own minimum. Its phonon energy is from the cell's curvature along Q about that minimum, and its Huang–Rhys factor counts the phonons in its relaxation. A barrier on the curves is the least classical energy at which the two states meet, with the carrier at its band's edge. Tunnelling or a crossing off the line can make a real activation energy far lower, and a repulsive centre's field adds to it. Marcus's is (released − λ)²/4λ, for the mean relaxation energy λ, where the two are within twofold. A capture is inverted if it releases more than the final charge's relaxation energy. Light's energies are vertical ones, between the level and that band's edge. They're given where they lie in the gap and both charges keep the carrier on the defect, and don't show that it glows. A width is at half height, for a Gaussian. It takes one vibration along the line for all those in the cell, and so is narrower than they would give wherever soft and stiff ones both take part. A cross-section is for direct capture by many phonons alone, into one final structure, and is the coefficient over √(3kT/m), with the density-of-states mass. It leaves out capture through excited or hydrogen-like states, other vibrations, Auger capture and light, so a real one can be far larger. The carrier is taken to be in its band, though many oxides trap holes by themselves. A host's atom between the sites, with an empty site beside it, has sometimes just swung aside by about 1 Å, with its bonds whole. A small v is a vacancy.", "notes_with_values_in_HSE06_unless_they_name_another_method": ["Some of these results are doubtful; see the notes after them."], "band_gap_eV": {"HSE06": 5.59, "DD-r²SCAN": 6.65, "HISS": 6.62, "r²SCAN": 4.91}, "level_above_valence_band_eV": {"HSE06": 5.19, "DD-r²SCAN": 5.71, "HISS": 5.76, "r²SCAN": 4.64}, "distance_between_the_minima_u½Å": {"HSE06": 4.82, "DD-r²SCAN": 4.92, "HISS": 4.69, "r²SCAN": 5.02}, "longest_move_of_an_atom_Å": {"HSE06": 0.32, "DD-r²SCAN": 0.32, "HISS": 0.31, "r²SCAN": 0.33}, "part_of_each_relaxation_energy_from_ions_beyond_the_cell_eV": 0.2, "states": [{"charge": -1, "net_spin_μB": 4, "structure_in_HSE06": "One W lies on a 4-fold site of Al, with 4 N at 2.03 to 2.17 Å.", "relaxation_energy_eV": {"HSE06": 1.01, "DD-r²SCAN": 1.12, "HISS": 1.12, "r²SCAN": 1.04}, "phonon_energy_meV": {"HSE06": 18, "DD-r²SCAN": 20, "HISS": 20, "r²SCAN": 19}, "Huang_Rhys_factor": {"HSE06": 46.0, "DD-r²SCAN": 48.0, "HISS": 48.0, "r²SCAN": 45.0}}, {"charge": -2, "net_spin_μB": 5, "structure_in_HSE06": "One W lies on a 4-fold site of Al, with 4 N at 2.10 to 2.20 Å.", "relaxation_energy_eV": {"HSE06": 0.9, "DD-r²SCAN": 0.96, "HISS": 0.95, "r²SCAN": 0.9}, "phonon_energy_meV": {"HSE06": 19, "DD-r²SCAN": 20, "HISS": 20, "r²SCAN": 19}, "Huang_Rhys_factor": {"HSE06": 38.0, "DD-r²SCAN": 41.0, "HISS": 39.0, "r²SCAN": 38.0}}], "electron_capture": {"reaction": "W_Al(-1) + e⁻ → W_Al(-2)", "centre": "repulsive", "energy_released_eV": {"HSE06": 0.41, "DD-r²SCAN": 0.94, "HISS": 0.86, "r²SCAN": 0.27}, "barrier_on_the_curves_eV": {"HSE06": 0.09, "DD-r²SCAN": 0.0, "HISS": 0.0}, "Marcus's_barrier_eV": {"HSE06": 0.08, "DD-r²SCAN": 0.0, "HISS": 0.01, "r²SCAN": 0.13}, "absorbed_light_that_frees_the_carrier_eV": {"HSE06": 1.42, "DD-r²SCAN": 2.05, "HISS": 1.97, "r²SCAN": 1.31}, "direct_multiphonon_cross_section_at_300_K_cm²": {"HSE06": 1.7e-18, "r²SCAN": 2.6e-19}, "in_HSE06": {"coupling_eV_per_u½Å": 0.044, "coupling_taken_at": "W_Al(-1)", "Sommerfeld_factor_at_300_K": 0.0077, "coefficient_at_300_K_cm³_per_s": 3.6e-11, "cross_section_cm²": {"150 K": 7.1e-20, "450 K": 6.7e-18}, "its_activation_energy_near_300_K_eV": 0.1}}, "hole_capture": {"reaction": "W_Al(-2) + h⁺ → W_Al(-1)", "centre": "attractive", "energy_released_eV": {"HSE06": 5.19, "DD-r²SCAN": 5.71, "HISS": 5.76, "r²SCAN": 4.64}, "barrier_rests_on_an_extended_curve_in": "HSE06, DD-r²SCAN, HISS and r²SCAN", "barrier_on_the_curves_eV": {"HSE06": "over 2.5", "DD-r²SCAN": "over 2.5", "HISS": "over 2.5", "r²SCAN": "over 2.5"}, "Marcus's_barrier_eV": {"HSE06": "over 2.5", "DD-r²SCAN": "over 2.5", "HISS": "over 2.5", "r²SCAN": "over 2.5"}, "emitted_light_eV": {"HSE06": 4.18, "DD-r²SCAN": 4.59, "HISS": 4.65, "r²SCAN": 3.6}, "doubts_on_the_cross_section": "In HSE06 the capture releases over three times its relaxation energy, where one vibration gives far too little, and other routes usually take over. An attractive centre often captures much faster through its hydrogen-like states.", "direct_multiphonon_cross_section_at_300_K_cm²": {"HSE06": "under 1e-24", "DD-r²SCAN": "under 1e-24", "HISS": "under 1e-24", "r²SCAN": "under 1e-24"}, "in_HSE06": {"coupling_eV_per_u½Å": 0.014, "coupling_taken_at": "W_Al(-1)", "Sommerfeld_factor_at_300_K": 32.0}}, "agreement_between_methods": {"the_level_lies": {"in the gap's upper half": "HSE06, DD-r²SCAN, HISS and r²SCAN"}, "the_lower_barrier_on_the_curves_is": {"the electron's": "HSE06, DD-r²SCAN, HISS and r²SCAN"}, "the_electron's_capture_is": {"not inverted": "HSE06, DD-r²SCAN, HISS and r²SCAN"}, "the_hole's_capture_is": {"inverted": "HSE06, DD-r²SCAN, HISS and r²SCAN"}, "range_of_λ_among_the_hybrids_as_percent_of_its_mean": 8}, "atoms_in_HSE06": {"orbital_that_takes_the_carrier": "By Löwdin's projections at x = 0.5 and one k-point, which can make like atoms differ, it has 52% on W1 (mostly d) and 8% on N1 (mostly p), and 2% on the half of the atoms that is furthest from the defect.", "bonds_and_near_distances_that_change_most_Å_from_-1_to_-2": ["N1–W1 2.033 → 2.198", "Al4–N8 1.914 → 1.962", "N5–Al5 1.926 → 1.878", "N6–Al2 1.886 → 1.931", "Al3–N7 1.891 → 1.934", "N2–Al1 1.872 → 1.832"], "columns": "atom | place at x = 0, in Å from the defect's middle | move to x = 1, in Å | moments at x = 0 and 1, in μB | Bader charges likewise", "nearest_atoms": ["W1 | 0.00 0.00 0.00 | 0.17 0.09 0.25 | 2.44 2.91 | 1.20 0.75", "N1 | -1.63 -0.96 -0.74 | 0.10 0.07 0.00 | 0.14 0.15 | -2.32 -2.38", "N2 | 0.21 0.11 2.08 | -0.04 -0.02 0.27 | 0.12 0.15 | -2.31 -2.39", "N3 | 0.23 2.05 -0.64 | -0.06 0.00 -0.09 | 0.13 0.15 | -2.34 -2.38", "N4 | 1.89 -0.84 -0.65 | -0.02 -0.05 -0.09 | 0.13 0.15 | -2.34 -2.38", "Al1 | -1.37 -0.80 2.49 | -0.04 -0.02 0.04 | 0.08 0.10 | 2.48 2.48", "N5 | 0.17 0.09 -3.03 | 0.00 0.00 -0.11 | 0.00 0.01 | -2.47 -2.49", "Al2 | 3.32 0.10 0.00 | -0.09 -0.01 0.00 | 0.03 0.09 | 2.48 2.48", "Al3 | 1.76 2.81 0.00 | -0.06 -0.08 0.00 | 0.03 0.09 | 2.48 2.48", "Al4 | 0.18 0.10 4.96 | -0.01 -0.01 -0.09 | 0.00 0.01 | 2.48 2.49", "Al5 | 0.18 0.09 -4.96 | -0.01 -0.01 -0.06 | 0.00 0.00 | 2.48 2.48", "N6 | 4.87 -0.80 -0.58 | -0.03 0.01 0.00 | 0.01 0.00 | -2.49 -2.48", "N7 | 1.76 4.61 -0.58 | -0.02 -0.04 0.00 | 0.01 0.00 | -2.49 -2.48", "N8 | 0.18 0.10 6.87 | -0.01 0.00 -0.04 | 0.00 0.00 | -2.48 -2.48"]}, "curves_in_HSE06": {"columns": "x | Q in u½Å | the cell's energy in eV above its own minimum, of W_Al(-1) | of W_Al(-2). Brackets mark a point that the curve leaves out, as one charge's electrons are changing their state there or before it, and a dash one that wasn't obtained.", "points": ["-1.41 | -6.78 | 2.617 | –", "-1.08 | -5.19 | 1.426 | (2.734)", "-0.75 | -3.61 | 0.635 | 1.844", "-0.40 | -1.92 | 0.164 | 1.197", "0.00 | 0.00 | 0.000 | 0.699", "0.25 | 1.20 | 0.056 | 0.442", "0.50 | 2.41 | 0.218 | 0.220", "0.75 | 3.61 | 0.482 | 0.060", "1.00 | 4.82 | (0.810) | 0.000", "1.39 | 6.69 | (1.273) | 0.172", "1.72 | 8.27 | – | 0.617", "2.06 | 9.94 | – | 1.410", "2.42 | 11.66 | – | 2.612"]}, "host_crystal": {"primitive_cell_Å": ["3.1071 0.0000 0.0000", "-1.5536 2.6908 0.0000", "0.0000 0.0000 4.9789"], "supercell_matrix": [[-4, 0, 0], [1, -2, 2], [2, 5, 0]], "nearest_image_Å": 12.4, "means_over_directions_in_r²SCAN": {"optical_permittivity": 4.24, "static_permittivity": 8.23, "mean_longitudinal_optical_phonon_meV": 113}, "masses_of_one_band_and_valley_in_HSE06": {"electron": {"density_of_states": 0.3, "harmonic_mean": 0.3}, "hole": {"density_of_states": 1.6, "harmonic_mean": 0.64}}}, "notes_on_the_results": {"notes_with_values_in_HSE06_unless_they_name_another_method": ["In HSE06, DD-r²SCAN, HISS and r²SCAN the carrier changes its orbital on the defect between the minima. The curves keep to one orbital, so barriers beyond that change are less sure."]}, "run_times": ["HSE06 relaxation and search for lower electronic states in our DFT code, 3 runs (160 atoms): 20 to 41 s each on one H100.", "HSE06 in our DFT code: both charges' relaxations, the points of both curves, and the searches for lower electronic states (160 atoms): 169 s on one H100.", "HSE06 relaxation of the perfect supercell, and band edges in the primitive cell, in our DFT code (160 atoms): 16 s on one H200.", "HSE06 electron–phonon couplings with the band edges in our DFT code (160 atoms): 106 s on one H100.", "DD-r²SCAN in our DFT code: both charges' relaxations, the points of both curves, and the searches for lower electronic states (160 atoms): 192 s on one H100.", "DD-r²SCAN relaxation of the perfect supercell, and band edges in the primitive cell, in our DFT code (160 atoms): 17 s on one H200.", "HISS in our DFT code: both charges' relaxations, the points of both curves, and the searches for lower electronic states (160 atoms): 230 s on one H100.", "HISS relaxation of the perfect supercell, and band edges in the primitive cell, in our DFT code (160 atoms): 34 s on one H200.", "r²SCAN in our DFT code: both charges' relaxations, the points of both curves, and the searches for lower electronic states (160 atoms): 673 s on 32 vCPUs (AMD EPYC 9755).", "r²SCAN relaxation of the perfect supercell, and band edges in the primitive cell, in our DFT code (160 atoms): 12 s on one H200."]}